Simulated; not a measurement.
{"formula": "Cu2BeSnTe4", "space_group": "I-4", "property": "band gap's change with temperature", "method": {"name": "the non-adiabatic theory of Allen, Heine and Cardona, with r²SCAN's electrons and harmonic phonons from displaced atoms in a supercell, and a learned potential's thermal expansion", "program": "VASP 6.6.1, with our DFT code for the Born charges, the electronic permittivity and the expansion's effect on the gap; UPET 0.3.1 for the learned potentials; phonopy 4.13.0 to test the phonons; and our own scripts for the force constants, the longest polar waves, Fröhlich's estimate and the expansion", "known_error": "In our tests on tetrahedral group IV, III–V and II–VI semiconductors, 12 slopes near 300 K were typically 12% off measurement, mostly too gentle, and 15 zero-point shifts 40% off (most against the values in Miglio et al., arXiv:2011.12765), mostly too large in size, but other crystals may err far more: in LiH the method missed nearly all of the gap's measured fall from 0 to 300 K."}, "notes": ["Each shift, and each change of the cell, is from the static crystal, whose atoms are at rest. A band edge's shift is positive upward in energy. The edges' wave vectors are the ground state's, and a real or warm crystal may order its valleys otherwise. Excitons, spin–orbit coupling and the phonons' anharmonicity are left out.", "The thermal expansion is by the quasi-harmonic approximation to first order, in the learned potential PET-OMAD, on a structure that the potential relaxed and DFT didn't. Its strains are put on the cell that is given, and DFT gives their effect on the gap.", "Such potentials' expansions are typically 10 to 20% off measurement, and sometimes far more, and they often err on which axis expands more.", "The phonons were calculated in one supercell, of 64 atoms and with one wave vector for its electrons, and interpolated to a mesh of 12×12×12, with a correction for longer polar waves.", "With Te, spin–orbit coupling can change an edge and its shift.", "The vibrations are calculated without rVV10, in the cell that was relaxed with it.", "Fröhlich's binding, αħω, is what the field of the polar phonons alone would give a carrier at its band edge, and is only for comparison. Its mass is the square of the mean of √m over directions and over the edge's bands, a polar phonon's energy from the edge.", "A band edge's k is in the reciprocal vectors of the cell that is given.", "The gap at 300 K is the ground state's gap without spin–orbit coupling plus the shift, so it has that gap's error.", "The remaining notes are on the crystal's structure and ground state.", "The ground state's two gaps alone don't show whether spin–orbit coupling has inverted the bands.", "r²SCAN+rVV10 puts Cu's and Ag's filled d levels too high, so such a compound's gap is typically 0.6 to 1.1 eV too narrow, and can close.", "With spin–orbit coupling a gap in r²SCAN+rVV10 is usually too narrow, unless the bands are inverted, so it needn't be nearer the real one than the gap without."], "caution": "Some of these results are doubtful; see the notes after them.", "values": {"slope_at_300_K_meV_per_K": -0.15, "zero_point_shift_meV": -25, "shift_at_300_K_meV": -58, "change_from_0_to_300_K_meV": -33, "band_gap_at_300_K_in_r²SCAN+rVV10_eV": 0.2, "by_vibrations_at_a_fixed_lattice": {"slope_at_300_K_meV_per_K": -0.13, "zero_point_shift_meV": -19, "shift_at_300_K_meV": -50}, "by_thermal_expansion": {"slope_at_300_K_meV_per_K": -0.02, "zero_point_shift_meV": -6, "shift_at_300_K_meV": -8}, "valence_edge_at_a_fixed_lattice": {"at": "Γ", "slope_at_300_K_meV_per_K": -0.01, "zero_point_shift_meV": 5, "shift_at_300_K_meV": 1}, "conduction_edge_at_a_fixed_lattice": {"at": "the zone-boundary point k = (0.5, 0.5, 0)", "slope_at_300_K_meV_per_K": -0.14, "zero_point_shift_meV": -14, "shift_at_300_K_meV": -49}, "frohlich_coupling": {"hole": 0.11, "electron": 0.087}, "frohlich_binding_meV": {"hole": 3, "electron": 2}, "frohlich_mass_m_e": {"hole": 0.32, "electron": 0.2}, "mean_electronic_permittivity": 13.2, "mean_static_permittivity": 14.7, "mean_polar_phonon_meV": 24, "mean_phonon_meV": 20, "rms_displacement_along_one_axis_pm": {"Be": {"0 K": 7.2, "300 K": 11.4}, "Cu": {"0 K": 5.2, "300 K": 12.4}, "Sn": {"0 K": 3.9, "300 K": 10.0}, "Te": {"0 K": 3.9, "300 K": 9.9}}, "volume_change_in_a_learned_potential_percent": {"0 K": 0.5, "300 K": 0.95}, "axes_change_at_300_K_in_a_learned_potential_percent": {"a": 0.44, "c": 0.07}}, "structure": {"cell": {"a": 5.992, "c": 11.874}, "sites": [["Cu", "2a", 0, 0, 0], ["Cu", "2c", 0, 0.5, 0.25], ["Be", "2b", 0, 0, 0.5], ["Sn", "2d", 0, 0.5, 0.75], ["Te", "8g", 0.2251, 0.259, 0.3866]], "relaxed_in": "r²SCAN+rVV10", "starting_structure": "a calculated one, made by putting other elements into a structure from the Materials Project or the Crystallography Open Database and relaxing it with the learned potential PET-OMat"}, "ground_state": {"method": "r²SCAN+rVV10", "program": "our DFT code", "energy_above_hull_meV_per_atom": 15, "band_gap_eV": 0.26, "band_gap_with_spin_orbit_eV": 0.09, "magnetic_order": "none"}, "notes_on_the_results": {"notes": ["A second learned potential, PET-MAD, gives its own expansion, likewise of a structure that it relaxed, which moves the gap by −8 meV at 0 K and −18 meV at 300 K, with a slope of −0.050 meV/K.", "Halving that mesh moves the shifts at 0 and 300 K by 4 and 2 meV, and the slope by 0.01 meV/K.", "The gap is narrower than any on which the supercell's one wave vector has been tested, so that may screen the vibrations wrongly.", "In VASP's runs for the vibrations, the gap between the wave vectors of the ground state's edges is 0.27 eV before any shift.", "The real gap of some compounds of Cu or divalent Sn widens with warming. If this is such a crystal, even the slope's sign may be wrong. After our tests, and with our DFT code, this method gave PbTe +0.03 meV/K in all and −0.08 at a fixed lattice, against a measured +0.3 to +0.5 (quoted in arXiv:1809.02643)."]}, "run_times": {"this_property": ["Our DFT code, r²SCAN single point (8 atoms, 200 k-points): 24 s on 4 vCPUs (Intel Xeon).", "Our DFT code, r²SCAN DFPT permittivity and Born charges with their ground state (8 atoms, 200 k-points, further k-points of its own for the field's response): 9.4 min on 4 vCPUs (Intel Xeon Platinum 8488C).", "The learned potential PET-OMAD, relaxation, and quasi-harmonic phonons in supercells (8-atom unit cell): 2.3 min on 4 vCPUs (AMD EPYC).", "Our DFT code, r²SCAN+rVV10 single point, 7 runs (8 atoms, 200 k-points): 16 to 30 s each on 4 vCPUs, summing to 2.7 min.", "Our DFT code, r²SCAN+rVV10 single point with band energies, 7 runs (8 atoms, bands at 97 k-points): from 7 s to 20 s (both of those: 5×5×5 k-mesh) on 16 vCPUs, summing to 77 s.", "Our DFT code, r²SCAN+rVV10 single point with band energies, 3 runs (8 atoms, 128 k-points, bands at 3 k-points): 13 to 17 s each on 4 vCPUs (Intel Xeon), summing to 44 s.", "The learned potential PET-MAD, relaxation, and quasi-harmonic phonons in supercells (8-atom unit cell): 3.4 min on 4 vCPUs (AMD EPYC)."]}}